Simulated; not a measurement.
{"formula": "VSe4Br", "space_group": "C2/c", "property": "effective masses", "method": {"name": "r²SCAN+rVV10 without spin–orbit coupling or phonons, as the bare bands' conductivity masses, averaged over each edge's carriers at 300 K", "program": "The DFT code and BoltzTraP2 26.3.1", "known_error": "In our tests against HSE06 with spin–orbit coupling, r²SCAN's mean masses were 8% off for the electrons of 12 semiconductors and 13% off for the holes of nine, which were mostly too light."}, "notes": ["A carrier's mass is the harmonic mean over directions.", "The distance to the next band is the least at one k-point, among the states within 0.1 eV of the edge.", "Coordinates of k are in the reciprocal axes of the conventional cell."], "caution": "Some of these results are doubtful; see the notes after them.", "values": {"electron_mass_mₑ": 2.0, "electron_masses_by_direction_mₑ": {"at 3° from c": 0.83, "along b": 5.0, "at 3° from the normal to the bc plane": 8.6}, "electron_mass_within_layers_mₑ": 1.5, "electron_density_of_states_mass_mₑ": 4.9, "effective_density_of_conduction_states_at_300_K_per_cm3": 2.7e+20, "conduction_bottom_at": "near k = (0.05, 0, −0.17)", "distance_to_the_next_conduction_band_eV": 1.07, "hole_mass_mₑ": 1.3, "hole_masses_by_direction_mₑ": {"along a": 0.65, "normal to the ab plane": 2.1, "along b": 2.7}, "hole_mass_within_layers_mₑ": 0.99, "hole_density_of_states_mass_mₑ": 1.8, "effective_density_of_valence_states_at_300_K_per_cm3": 5.9e+19, "valence_top_at": "zone-boundary point k = (0, 1, 0)", "distance_to_the_next_valence_band_eV": 0.09}, "structure": {"cell": {"a": 8.211, "b": 12.36, "c": 6.084, "beta": 111.55}, "sites": [["V", "4e", 0, 0.0013, 0.25], ["Se", "8f", 0.0511, 0.1604, 0.5278], ["Se", "8f", 0.2327, 0.0788, 0.1143], ["Br", "4e", 0, 0.4114, 0.25]], "relaxed_in": "r²SCAN+rVV10", "starting_structure": "a calculated one from the Alexandria database"}, "ground_state": {"method": "r²SCAN+rVV10", "program": "dft", "energy_above_hull_meV_per_atom": 70, "magnetic_order": "none"}, "notes_on_the_results": {"notes": ["HSE06 puts the conduction bottom at zone-boundary point k = (0, 1, 0), so the electrons' masses may differ from these.", "The remaining notes are on the crystal's structure and ground state.", "In r²SCAN+rVV10, a gap as narrow as this crystal's is often half the real one, or less."]}, "run_times": {"this_property": ["r²SCAN+rVV10 single point with band energies, 5 runs (12 atoms, 80 k-points): from 15 s (bands at 63 k-points) to 45 s (bands at 320 k-points) on 16 vCPUs (Intel Xeon), summing to 2.6 min.", "BoltzTraP2, band interpolation and Boltzmann transport (12 atoms, 4 bands, 577 irreducible k-points): 6 s on 4 vCPUs (AMD EPYC).", "Together these used 42 vCPU-minutes."]}}